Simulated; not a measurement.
{"material": "amorphous SiO₂/largely crystalline HfO₂ with an oxide layer of 75% Tc and 25% Zr", "family": "dipole layers between amorphous silica and largely crystalline hafnia", "design": {"dopant": "Tc", "codopant": "Zr", "share": 25}, "added_cations_1e14_per_cm2": {"Tc": 5.44, "Zr": 1.81}, "method": "Learned potentials made this structure. NEP89 quenched the two films, and PET-MAD relaxed them, and then, with every mass set to 25 u, melted the middle of the stack at 5000 K, held it at 3200 K for 4.5 ps, cooled it to 1400 K in 9 ps and then to 100 K, and relaxed it. r²SCAN at 500 eV (PAW, Γ point, dipole correction) then relaxed it for up to 12 steps, towards 0.12 eV/Å. Atoms tagged 0 stayed where the potentials put them, and those tagged 2 moved as one body. The undoped stacks' and crystalline oxides' values were calculated beforehand in the DFT code, with the same PAW files. A threshold shift is the vacuum step of a blank, which is the same stack with a layer of HfO₂, less this stack's. In trials with Tc alone, no chain of bonds joined the silica to the hafnia in 8 of 11 cells. The shift of such a cell is that of two separate faces with the oxide between them, and not of a bonded gate stack.", "check_against_measurements": "This method missed its check: for six elements, differences between mean shifts were 0.32 V off, where 0.25 was allowed and predicting no change gives 0.44. That supports a large change's direction, and not its size. The other quantities are unchecked. No measured shift was compared for Tc. No measured shift was compared for Zr.", "limits": "There is no silicon channel, gate metal or fixed charge, and the layer was put at the interface by hand. The potentials have no explicit long-range electrostatics. PET-MAD's energies favour large dipoles more than r²SCAN's do, so it probably exaggerates differences between layers. The slab's free faces can set its gap. The melt's height is fixed by an assumed volume for each oxide, which the added thickness mostly repeats.", "note": "This is one small glass. Its step scatters from glass to glass by 0.6 to 1.2 V, depending on the layer, so only the mean of many is a prediction. A state's shares are as the DFT code divides it among the atoms, and another division would give other shares.", "zero_of_the_shifts": "The blank only adds HfO₂ to HfO₂, which should shift nothing, yet its vacuum step lies 0.26 ± 0.05 V from that of the stack with no layer, for an unknown cause. So the zero of these shifts is unsure by about that much, and those from the blank were mostly more negative than the measured ones. This layer's mean shift is negative from the blank and positive from the stack with no layer, so the calculation doesn't show which way it moves a threshold.", "left_out_of_the_mean_because": "the gap was under 0.2 eV", "r2SCAN": {"vacuum_step_hafnia_less_silica_eV": 0.137, "slab_gap_eV": 0.053, "highest_filled_state_shares": {"Si": 0.0, "O": 0.95, "Hf": 0.04, "Tc": 0.01, "Zr": 0.0}, "lowest_empty_state_shares": {"Si": 0.01, "O": 0.46, "Hf": 0.02, "Tc": 0.51, "Zr": 0.0}, "threshold_shift_V": -1.378, "largest_force_left_eV_per_angstrom": 0.11, "dopants": {"Tc": {"effective_coordination_number": 3.95, "oxygen_bond_angstrom": 1.739, "share_of_its_oxygens_on_Si": 0.15, "share_of_its_oxygens_on_Hf": 0.52}, "Zr": {"effective_coordination_number": 5.1, "oxygen_bond_angstrom": 2.054, "share_of_its_oxygens_on_Si": 0.5, "share_of_its_oxygens_on_Hf": 0.33}}, "Si_O_Si_bridges": 43, "oxygens_on_one_Si": 10, "O_O_bonds": 0}, "structure_from_the_learned_potentials": {"cell_angstrom": [10.5, 10.5, 31.0], "elements": "Si Si O O O O Si Si O Si Si Si O O Si O O O O O Si Si Si O Si Si O O Si Si O Si O O O O O Si Si O O O O O O O O O O O Si O Si O O O Si O O O Si O O O O O O O O Si Si O O O O O Hf Hf Hf O O O Hf O O O O O Hf O Hf O Hf O O O O Hf O O Hf O Hf Hf Hf O O Hf Hf O Hf O O O O O Hf O O O O O Hf Hf Hf O Hf O Hf O O O O O O Hf O O O O O Hf O Hf O O O Tc O Zr Tc O O O O O O O O Tc O O O O Zr O O O Tc O Tc O O Tc O O O", "tags": "111011101000100000101010100111110001000011100110010010100101111001100101112111111212122221212121122212221112112222121112212121122211112222221121111111111111111111111111111111111", "positions_angstrom": [[1.972, 8.738, 12.088], [8.233, 0.936, 8.992], [2.048, 5.81, 9.419], [2.651, 1.291, 7.006], [0.238, 7.541, 17.354], [2.968, 9.137, 13.301], [5.397, 1.863, 13.834], [8.625, 1.405, 5.897], [9.258, 1.078, 13.672], [2.862, 2.906, 6.937], [1.826, 6.92, 8.29], [10.411, 3.842, 5.847], [0.263, 1.672, 11.389], [6.499, 3.457, 7.17], [7.624, 4.631, 7.214], [4.256, 3.054, 6.015], [7.015, 5.874, 6.39], [8.949, 10.359, 5.474], [6.752, 0.965, 13.896], [7.37, 8.236, 5.348], [0.284, 0.273, 10.653], [3.783, 0.12, 7.044], [2.827, 4.426, 9.834], [3.461, 9.398, 6.013], [8.042, 10.484, 13.69], [7.291, 8.768, 8.555], [8.755, 1.414, 7.54], [5.35, 9.336, 11.911], [6.725, 8.461, 11.641], [8.13, 3.897, 10.025], [10.499, 2.507, 15.611], [9.662, 2.569, 14.256], [2.096, 7.242, 5.144], [6.136, 8.044, 7.665], [7.091, 1.838, 5.411], [10.329, 3.456, 13.034], [9.135, 4.276, 6.76], [0.604, 6.722, 5.631], [6.324, 7.329, 6.201], [3.176, 3.6, 8.395], [0.62, 9.584, 11.761], [9.397, 0.138, 9.835], [7.799, 2.311, 9.731], [7.843, 4.937, 8.778], [9.776, 2.42, 5.265], [7.266, 8.243, 10.096], [1.465, 8.418, 8.768], [1.421, 3.504, 6.43], [3.222, 7.095, 7.466], [6.375, 6.966, 12.116], [3.409, 7.758, 5.988], [8.639, 8.682, 7.596], [4.521, 9.694, 13.265], [4.869, 7.239, 5.479], [2.92, 8.796, 10.781], [10.0, 7.893, 5.366], [8.78, 8.806, 5.947], [1.565, 0.305, 9.659], [7.026, 10.352, 8.803], [7.192, 4.358, 11.227], [0.287, 3.27, 11.453], [8.821, 4.354, 21.003], [1.758, 3.735, 10.905], [5.224, 0.85, 6.819], [3.758, 9.966, 8.505], [4.948, 2.224, 15.435], [4.175, 4.763, 10.674], [0.204, 5.249, 5.01], [0.657, 6.54, 7.248], [2.489, 9.512, 9.388], [5.748, 2.313, 6.298], [7.844, 9.442, 12.438], [6.392, 5.932, 22.332], [3.779, 8.785, 21.194], [7.948, 2.441, 25.984], [10.363, 7.751, 14.649], [9.259, 7.468, 18.762], [1.758, 1.132, 20.713], [2.132, 6.16, 17.891], [4.059, 0.051, 17.07], [3.487, 1.019, 21.616], [2.698, 5.946, 25.978], [5.413, 7.65, 21.799], [10.39, 2.444, 25.927], [1.333, 5.901, 22.289], [7.95, 5.94, 25.979], [2.692, 9.445, 25.982], [10.344, 7.696, 23.97], [9.095, 7.693, 25.557], [2.606, 0.089, 19.256], [6.508, 9.441, 24.457], [8.716, 9.263, 19.656], [9.096, 0.69, 25.559], [10.471, 7.691, 20.415], [7.621, 4.188, 24.168], [1.201, 2.474, 22.241], [5.786, 0.097, 19.853], [3.842, 0.692, 25.557], [5.094, 0.691, 23.972], [7.623, 0.688, 24.171], [5.339, 0.707, 21.787], [5.095, 7.69, 23.97], [3.842, 7.694, 25.554], [3.844, 4.193, 25.559], [5.139, 4.382, 21.824], [3.998, 5.58, 17.84], [9.091, 3.854, 18.312], [1.258, 5.946, 24.451], [2.226, 7.306, 21.058], [9.397, 1.324, 18.095], [6.508, 5.94, 24.456], [7.622, 7.692, 24.169], [5.094, 4.191, 23.974], [10.346, 0.692, 23.971], [3.428, 3.739, 21.154], [10.391, 5.945, 25.924], [1.562, 4.172, 21.245], [4.773, 2.433, 18.253], [7.943, 6.036, 18.896], [2.372, 7.696, 24.163], [2.373, 0.695, 24.166], [6.784, 0.058, 17.184], [6.507, 2.438, 24.457], [5.77, 6.35, 18.217], [1.256, 9.445, 24.452], [6.075, 2.545, 22.196], [4.137, 9.297, 19.219], [10.386, 9.445, 25.927], [1.259, 2.444, 24.454], [2.697, 2.445, 25.983], [5.781, 7.568, 19.841], [8.864, 9.228, 22.444], [3.913, 6.242, 21.601], [6.232, 9.454, 22.355], [5.133, 9.441, 25.925], [9.095, 4.189, 25.555], [5.139, 2.441, 25.931], [5.141, 5.945, 25.93], [7.944, 9.441, 25.99], [2.373, 4.194, 24.168], [3.972, 6.075, 13.475], [7.76, 0.457, 18.779], [10.345, 4.19, 23.969], [0.325, 2.794, 17.609], [1.614, 5.663, 19.766], [10.18, 0.517, 20.777], [6.666, 4.313, 16.939], [2.375, 6.353, 14.0], [2.665, 7.825, 19.078], [6.381, 8.812, 16.199], [7.936, 4.076, 19.619], [4.275, 0.807, 13.337], [2.432, 6.976, 15.601], [6.622, 6.784, 16.416], [8.242, 3.355, 14.741], [0.311, 10.044, 16.108], [1.676, 4.858, 14.151], [2.389, 2.197, 16.899], [8.28, 9.474, 14.984], [4.044, 1.74, 16.925], [9.697, 3.971, 10.48], [6.164, 4.608, 19.845], [8.932, 5.729, 15.861], [8.444, 8.499, 17.204], [5.619, 5.057, 12.096], [1.171, 9.253, 21.909], [1.198, 2.74, 19.571], [5.283, 9.116, 14.567], [9.891, 8.667, 15.974], [7.515, 2.358, 19.658], [9.958, 9.338, 21.24], [5.039, 8.286, 17.616], [6.589, 5.382, 14.214], [7.532, 4.852, 15.539], [1.027, 4.634, 17.323], [5.383, 3.242, 13.069], [1.546, 7.209, 12.58]]}, "structure_after_r2SCAN": {"cell_angstrom": [10.5, 10.5, 31.0], "elements": "Si Si O O O O Si Si O Si Si Si O O Si O O O O O Si Si Si O Si Si O O Si Si O Si O O O O O Si Si O O O O O O O O O O O Si O Si O O O Si O O O Si O O O O O O O O Si Si O O O O O Hf Hf Hf O O O Hf O O O O O Hf O Hf O Hf O O O O Hf O O Hf O Hf Hf Hf O O Hf Hf O Hf O O O O O Hf O O O O O Hf Hf Hf O Hf O Hf O O O O O O Hf O O O O O Hf O Hf O O O Tc O Zr Tc O O O O O O O O Tc O O O O Zr O O O Tc O Tc O O Tc O O O", "tags": "111011101000100000101010100111110001000011100110010010100101111001100101112111111212122221212121122212221112112222121112212121122211112222221121111111111111111111111111111111111", "positions_angstrom": [[1.931, 8.72, 12.004], [8.21, 0.96, 8.991], [2.05, 5.83, 9.425], [2.651, 1.291, 7.006], [0.177, 7.688, 17.043], [2.952, 9.105, 13.196], [5.328, 1.902, 13.631], [8.625, 1.405, 5.897], [9.185, 1.189, 13.417], [2.862, 2.906, 6.937], [1.826, 6.92, 8.29], [10.411, 3.842, 5.847], [0.407, 1.69, 11.39], [6.499, 3.457, 7.17], [7.624, 4.631, 7.214], [4.256, 3.054, 6.015], [7.015, 5.874, 6.39], [8.949, 10.359, 5.474], [6.692, 1.03, 13.722], [7.37, 8.236, 5.348], [0.295, 0.309, 10.63], [3.783, 0.12, 7.044], [2.865, 4.457, 9.797], [3.461, 9.398, 6.013], [7.995, 10.59, 13.497], [7.291, 8.768, 8.555], [8.755, 1.414, 7.54], [5.299, 9.373, 11.704], [6.694, 8.503, 11.55], [8.174, 3.889, 9.993], [10.512, 2.514, 15.343], [9.62, 2.648, 14.047], [2.096, 7.242, 5.144], [6.136, 8.044, 7.665], [7.091, 1.838, 5.411], [10.266, 3.58, 12.856], [9.135, 4.276, 6.76], [0.604, 6.722, 5.631], [6.324, 7.329, 6.201], [3.176, 3.6, 8.395], [0.593, 9.586, 11.712], [9.383, 0.22, 9.862], [7.733, 2.329, 9.714], [7.843, 4.937, 8.778], [9.776, 2.42, 5.265], [7.299, 8.199, 10.056], [1.436, 8.43, 8.706], [1.421, 3.504, 6.43], [3.222, 7.095, 7.466], [6.352, 7.03, 12.079], [3.409, 7.758, 5.988], [8.639, 8.682, 7.596], [4.483, 9.718, 13.071], [4.869, 7.239, 5.479], [2.882, 8.763, 10.707], [10.0, 7.893, 5.366], [8.78, 8.806, 5.947], [1.545, 0.306, 9.603], [7.026, 10.352, 8.803], [7.354, 4.416, 11.257], [0.342, 3.289, 11.345], [8.72, 4.32, 20.716], [1.828, 3.776, 10.886], [5.224, 0.85, 6.819], [3.758, 9.966, 8.505], [4.9, 2.338, 15.206], [4.242, 4.827, 10.562], [0.204, 5.249, 5.01], [0.657, 6.54, 7.248], [2.459, 9.514, 9.335], [5.748, 2.313, 6.298], [7.792, 9.527, 12.276], [6.36, 5.994, 21.941], [3.751, 8.844, 20.819], [7.924, 2.509, 25.589], [10.294, 7.871, 14.339], [9.188, 7.582, 18.519], [1.765, 1.177, 20.357], [2.157, 6.152, 17.599], [4.014, 0.099, 16.736], [3.506, 1.096, 21.195], [2.674, 6.013, 25.583], [5.402, 7.721, 21.442], [10.365, 2.512, 25.532], [1.29, 5.988, 21.922], [7.926, 6.007, 25.584], [2.667, 9.512, 25.587], [10.319, 7.764, 23.575], [9.07, 7.76, 25.162], [2.538, 0.112, 18.86], [6.483, 9.508, 24.062], [8.573, 9.301, 19.416], [9.071, 0.758, 25.164], [10.493, 7.844, 20.063], [7.596, 4.255, 23.772], [1.149, 2.479, 21.863], [5.743, 0.154, 19.47], [3.817, 0.76, 25.162], [5.069, 0.759, 23.577], [7.599, 0.756, 23.776], [5.345, 0.778, 21.42], [5.07, 7.758, 23.575], [3.817, 7.761, 25.159], [3.82, 4.261, 25.164], [5.094, 4.441, 21.466], [3.993, 5.534, 17.525], [9.134, 3.945, 18.06], [1.234, 6.013, 24.056], [2.232, 7.344, 20.713], [9.33, 1.39, 17.762], [6.484, 6.007, 24.061], [7.598, 7.76, 23.774], [5.069, 4.259, 23.579], [10.321, 0.76, 23.576], [3.366, 3.806, 20.826], [10.366, 6.012, 25.529], [1.505, 4.22, 20.95], [4.7, 2.433, 18.032], [7.942, 6.104, 18.645], [2.347, 7.764, 23.768], [2.349, 0.763, 23.771], [6.724, 0.109, 16.857], [6.483, 2.506, 24.062], [5.74, 6.349, 17.946], [1.231, 9.513, 24.057], [6.067, 2.619, 21.79], [4.09, 9.352, 18.854], [10.362, 9.513, 25.532], [1.234, 2.512, 24.059], [2.672, 2.512, 25.588], [5.766, 7.632, 19.476], [8.854, 9.378, 22.118], [3.893, 6.301, 21.222], [6.243, 9.514, 21.951], [5.108, 9.508, 25.53], [9.071, 4.257, 25.16], [5.114, 2.508, 25.536], [5.116, 6.012, 25.535], [7.919, 9.509, 25.595], [2.348, 4.262, 23.772], [4.001, 6.088, 13.317], [7.706, 0.49, 18.46], [10.32, 4.258, 23.574], [0.302, 2.86, 17.338], [1.564, 5.697, 19.449], [10.163, 0.566, 20.3], [6.723, 4.355, 16.802], [2.393, 6.302, 13.819], [2.648, 7.846, 18.713], [6.374, 8.836, 15.952], [7.889, 4.127, 19.29], [4.214, 0.825, 13.149], [2.369, 6.984, 15.393], [6.659, 6.77, 16.16], [8.226, 3.427, 14.599], [0.343, 10.112, 15.739], [1.748, 4.789, 13.975], [2.347, 2.262, 16.605], [8.295, 9.574, 14.767], [3.99, 1.79, 16.672], [9.78, 3.877, 10.272], [6.113, 4.68, 19.5], [8.952, 5.806, 15.582], [8.425, 8.615, 16.943], [5.68, 5.097, 11.973], [1.189, 9.393, 21.641], [1.205, 2.787, 19.227], [5.307, 9.14, 14.318], [9.892, 8.751, 15.708], [7.464, 2.415, 19.273], [9.998, 9.452, 20.945], [4.985, 8.286, 17.258], [6.513, 5.342, 14.049], [7.52, 4.942, 15.374], [0.989, 4.701, 16.963], [5.326, 3.259, 12.831], [1.516, 7.164, 12.446]]}, "run_times": ["melt and quench of 2 cells with the learned potential PET-MAD, 64 runs (177 atoms): 2,389 to 5,946 s each on 4 vCPUs (AMD EPYC, Intel Xeon).", "r²SCAN relaxation, 128 runs (177 atoms): 175 to 1,146 s each on 16 vCPUs (AMD EPYC, Intel Xeon).", "HSE06 single point, 2 runs (177 atoms): 829 to 1,433 s each on 16 vCPUs (AMD EPYC, Intel Xeon)."]}